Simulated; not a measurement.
{"formula": "AgP3O8", "space_group": "C2/m", "property": "lattice thermal conductivity", "of": {"temperature_K": 300}, "method": {"name": "harmonic phonons by finite displacements in r²SCAN", "program": "Our DFT code for the forces and phonopy 4.13 for the interpolation, with our own scripts for the force constants and sums", "known_error": "In our tests of r²SCAN, 11 of 136 crystals with a measured structure had an imaginary mode, and in 7 crystals whose lowest mode was at 20i to 73i cm⁻¹, VASP's lay within 9 cm⁻¹ of it."}, "notes": ["Wavevectors q are in the reciprocal axes of the conventional cell.", "The remaining notes are on the crystal's structure and ground state.", "r²SCAN puts Cu's and Ag's filled d levels too high, so such a compound's gap is typically 0.8 to 1.5 eV too narrow, and can close."], "values": {"conductivity_W_per_m_K": null}, "structure": {"cell": {"a": 7.595, "b": 4.857, "c": 7.734, "beta": 86.93}, "sites": [["Ag", "2a", 0, 0, 0], ["P", "2c", 0, 0, 0.5], ["P", "4i", 0.3412, 0, 0.689], ["O", "4i", 0.2129, 0, 0.5398], ["O", "4i", 0.2663, 0, 0.8689], ["O", "8j", 0.0369, 0.2436, 0.3437]], "relaxed_in": "r²SCAN", "starting_structure": "a calculated one from the Open Quantum Materials Database"}, "ground_state": {"method": "r²SCAN", "program": "our DFT code", "energy_above_hull_meV_per_atom": 42, "magnetic_order": "none"}, "notes_on_the_results": {"notes": ["No conductivity was calculated, since the Boltzmann equation needs every phonon to be real.", "There are imaginary modes at 4 of the 6 wavevectors that were calculated. The lowest calculated mode is 91i cm⁻¹ at the zone-boundary point q = (1, 0, 0). It has 98% of its kinetic energy on O. O moves furthest. So the crystal would distort at 0 K, unless zero-point motion prevents it. Heat can make such a structure stable, which harmonic phonons can't show."]}, "run_times": {"this_property": ["Our DFT code, r²SCAN single point, 101 runs: from 8 s (12 atoms, 72 k-points) to 51 s (24 atoms, 36 k-points) on 4 vCPUs, summing to 45 min.", "Our DFT code, r²SCAN DFPT permittivity and Born charges with their ground state (12 atoms, 64 k-points, further k-points of its own for the field's response): 9 s on 16 vCPUs (AMD EPYC).", "phonopy, phonon spectrum and thermal properties from given force constants (12 atoms): 4 s on 4 vCPUs (AMD EPYC).", "phonopy, phonon density of states from given force constants (12 atoms): 2 s on 4 vCPUs (AMD EPYC).", "Together these used 3.0 vCPU-hours."]}}